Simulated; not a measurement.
{"formula": "SrAl2O4", "space_group": "P6_3", "property": "band gap", "method": {"name": "HSE06, without phonons or spin–orbit coupling, but for the values that name the coupling", "program": "dft"}, "notes": ["The remaining notes are on the crystal's structure and ground state.", "A real form can lie above another if it is made at high pressure or temperature. DFT can also misrank two forms, as r²SCAN puts rutile above anatase, and hcp Co above bcc."], "caution": "The crystal's structure or ground state is in some doubt; see the notes after the results.", "structure": {"cell": {"a": 8.903, "c": 8.402}, "sites": [["Sr", "2a", 0, 0, 0], ["Sr", "2b", "1/3", "2/3", 0.0166], ["Sr", "2b", "1/3", "2/3", 0.4787], ["Al", "6c", 0.016, 0.3392, 0.3125], ["Al", "6c", 0.02, 0.3364, 0.7049], ["O", "6c", 0.0937, 0.5515, 0.2401], ["O", "6c", 0.0945, 0.3676, 0.5083], ["O", "6c", 0.1112, 0.2309, 0.2207], ["O", "6c", 0.2083, 0.4183, 0.8214]], "relaxed_in": "r²SCAN", "starting_structure": "a calculated one from the Materials Project"}, "values": {"band_gap_eV": 5.83, "gap_type": "direct", "valence_top_at": "Γ", "conduction_bottom_at": "Γ", "least_direct_gap_eV": 5.83, "band_gap_with_spin_orbit_eV": 5.83}, "measured": ["Measured on SrAl2O4 (P21): optical gap 6.5 eV (onset of fundamental absorption in VUV spectra)."], "ground_state": {"method": "r²SCAN", "program": "dft", "energy_above_hull_meV_per_atom": 7, "band_gap_eV": 4.8, "magnetic_order": "none"}, "notes_on_the_results": {"notes": ["Spin–orbit coupling doesn't change the gap in r²SCAN on this structure, and so is taken not to change HSE06's.", "The remaining notes are on the crystal's structure and ground state.", "The crystal lies 7 meV per atom above another structure of this formula, a measured one (COD 2002284) in space group P2_1."], "on_the_method": {"known_error": "In our tests on crystals other than halides to which it gave 4 to 6 eV, HSE06 missed 14 measured band gaps by 0.4 eV on average, nearly always too narrow, and 28 edges of absorption by as much, either way."}}, "run_times": {"this_property": ["HSE06 single point (42 atoms, 3×3×3 k-mesh): 2.3 min on 16 vCPUs (AMD EPYC).", "r²SCAN+SOC single point with band energies (42 atoms, 3×3×3 k-mesh, with a search for the band edges): 14 min on 16 vCPUs (AMD EPYC).", "Together these used 4.4 vCPU-hours.", "Of these, the runs added for a study of the band edges with spin–orbit coupling used 3.8 vCPU-hours."]}}